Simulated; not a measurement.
{"formula": "Y4Ga3Al", "space_group": "Pmm2", "property": "orbital make-up of the electronic states", "method": {"name": "r²SCAN, with Löwdin's projections of the states", "program": "our DFT code", "known_error": "In our tests on 61 crystals, our DFT code and VASP agreed within 0.05 eV on a centre and 1 point on a share nine times in ten, but another choice of orbitals often changes a share by 10 to 60% of itself, and typically moves a centre by 0.1 eV, or by 0.3 for an early metal's d and 0.7 for a metal's p."}, "notes": ["Our DFT code projects the states on free atoms' orbitals, made orthogonal by Löwdin's method, and our own script averages over energy, so counts and shares are approximate.", "A shell's centre is the mean energy of the middle 80% of its filled states, over all its element's atoms, and its marks are the means around their 10% and 90% points. Its count includes its share of the bonds, so a formally empty shell has one too.", "Energies are from the Fermi level, and states are counted down to −17 eV. A shell may have gaps between its marks, so its centre is a mean and needn't be a level. Weight in a distant band can pull a mark far out, and the centre too.", "Densities of states are of both spins, and are converged to about 5%, except beside narrow peaks and in dips. Those at the Fermi level are averaged over about 0.1 eV, so beside a steep edge they take in its tail.", "The rest of the states lies in shells that aren't named, such as most elements' outer s, or in no orbital, as between the atoms. Most metals' empty p shells aren't projected on, so their neighbours' counts and shares take in part of that weight.", "The d shell of Y is wide enough to take in part of the neighbours' states, so its weight in the filled states and at the Fermi level can be too high."], "caution": "The crystal's structure or ground state is in some doubt; see the notes after the results.", "structure": {"cell": {"a": 4.088, "b": 4.341, "c": 10.945}, "sites": [["Y", "1a", 0, 0, 0], ["Y", "1b", 0, 0.5, 0.4965], ["Y", "1c", 0.5, 0, 0.7164], ["Y", "1d", 0.5, 0.5, 0.2207], ["Ga", "1a", 0, 0, 0.286], ["Ga", "1b", 0, 0.5, 0.7817], ["Ga", "1c", 0.5, 0, 0.4327], ["Al", "1d", 0.5, 0.5, 0.9271]], "relaxed_in": "r²SCAN", "starting_structure": "a calculated one from the Alexandria database"}, "values": {"filled_shells": {"Y 4d": {"electrons_per_atom": 1.9, "centre_eV": -1.48, "lower_mark_eV": -5.3, "upper_mark_eV": -0.2}, "Ga 4s": {"electrons_per_atom": 1.1, "centre_eV": -6.19, "lower_mark_eV": -8.0, "upper_mark_eV": -3.1}, "Ga 4p": {"electrons_per_atom": 2.5, "centre_eV": -1.78, "lower_mark_eV": -5.2, "upper_mark_eV": -0.5}, "Al 3p": {"electrons_per_atom": 2.4, "centre_eV": -1.77, "lower_mark_eV": -5.6, "upper_mark_eV": -0.4}}, "states_at_the_fermi_level_per_eV_per_atom": 0.56, "mean_states_per_eV_per_atom_in_ranges_from_the_fermi_level": {"−1.5 to 0 eV": 0.87, "−0.3 to 0 eV": 0.63, "0 to 0.3 eV": 0.54, "0 to 1.5 eV": 0.56}, "shares_at_the_fermi_level_percent": {"Y 4d": 71, "Ga 4p": 18, "Al 3p": 7, "the rest": 4}, "states_at_the_fermi_level_per_eV_per_atom_of_its_element": {"Y 4d": 0.8, "Ga 4s": 0.007, "Ga 4p": 0.26, "Al 3p": 0.31}}, "ground_state": {"method": "r²SCAN", "program": "our DFT code", "energy_above_hull_meV_per_atom": 2, "magnetic_order": "ferromagnetic"}, "notes_on_the_results": {"notes": ["Within 1.5 eV of the Fermi level the density of states, per eV and atom and averaged over about 0.1 eV, is highest (1.40) at −0.70 eV. It stays above half of that from −1.13 to −0.23 eV. Within 1.5 eV of the Fermi level it is lowest (0.44) at the upper end of that range.", "The remaining notes are on the crystal's structure and ground state.", "DFT often gives a metal weak moments that the real one lacks, so this one's may not be real."]}, "run_times": {"this_property": ["Our DFT code, r²SCAN single point with density of states (8 atoms, 288 k-points, 1,440-point k-mesh for the density of states, spin-polarised): 95 s on 16 vCPUs (AMD EPYC)."]}}